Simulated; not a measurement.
{"formula": "CrSb2Se4", "space_group": "C2/m", "property": "electric field gradients and quadrupole couplings", "method": {"name": "r²SCAN+rVV10", "program": "dft", "known_error": "In our tests on 74 crystals, none a known magnet or with a U, 83 quadrupole couplings lay typically 10% from the measured ones, but small ones can be far off, and in four salts with nearly degenerate d orbitals Fe's Mössbauer splittings were mostly 1.6 to 3 times too large."}, "notes": ["The gradients are for atoms at rest. Vzz is the tensor's principal value of largest size. A coupling is the size of eQVzz/h, for the isotope's tabulated quadrupole moment Q (Stone, IAEA, INDC(NDS)-0833, 2021). A site's number counts its element's sites in the structure's order.", "Spin–orbit coupling is left out, which can move the gradients at and beside Sb. In our tests it moved some heavy elements' by next to nothing, and Bi's in Bi₂Se₃ by over half.", "The gradients are those of the magnetic state, whose order, uneven filling of the orbitals or slight distortion can give a site a gradient or an asymmetry that the structure's symmetry forbids. Where it makes a site's atoms differ, the largest is given. An NQR line leaves out the hyperfine field of that order, which would split it.", "The remaining notes are on the crystal's structure and ground state.", "Without a U, r²SCAN+rVV10 can turn an insulating sulfide or selenide with moments into a metal, as r²SCAN did GaV₄S₈ in our tests, though most such metals had no gap in HSE06 either.", "r²SCAN+rVV10 can give a metal moments that are too large, or that the real one lacks, and can choose the wrong order."], "structure": {"cell": {"a": 12.977, "b": 3.991, "c": 15.242, "beta": 115.29}, "sites": [["Cr", "2a", 0, 0, 0], ["Cr", "2c", 0, 0, 0.5], ["Sb", "4i", 0.2283, 0, 0.3756], ["Sb", "4i", 0.3541, 0, 0.1335], ["Se", "4i", 0.0132, 0, 0.171], ["Se", "4i", 0.1608, 0, 0.673], ["Se", "4i", 0.345, 0, 0.9576], ["Se", "4i", 0.3993, 0, 0.5518]], "relaxed_in": "r²SCAN+rVV10", "starting_structure": "a guess, made by putting other elements into another crystal's structure, and relaxing or resizing it with learned potentials"}, "values": {"sites": {"Cr1": {"Vzz_1e21_V_per_m2": 1.59, "asymmetry": 0.46, "isotope": "53Cr", "quadrupole_coupling_size_MHz": 5.76, "highest_NQR_line_MHz": 2.98}, "Cr2": {"Vzz_1e21_V_per_m2": 3.34, "asymmetry": 0.22, "isotope": "53Cr", "quadrupole_coupling_size_MHz": 12.1, "highest_NQR_line_MHz": 6.11}, "Sb1": {"Vzz_1e21_V_per_m2": -7.94, "asymmetry": 0.12, "Vzz_axis": "at 40° to its shortest bond (to Se)", "isotope": "121Sb", "quadrupole_coupling_size_MHz": 104, "highest_NQR_line_MHz": 31.2}, "Sb2": {"Vzz_1e21_V_per_m2": -14.6, "asymmetry": 0.01, "Vzz_axis": "at 24° to its shortest bond (to Se)", "isotope": "121Sb", "quadrupole_coupling_size_MHz": 192, "highest_NQR_line_MHz": 57.7}, "Se1": {"Vzz_1e21_V_per_m2": -17.3, "asymmetry": 0.12}, "Se2": {"Vzz_1e21_V_per_m2": -17.2, "asymmetry": 0.32}, "Se3": {"Vzz_1e21_V_per_m2": 16.8, "asymmetry": 0.26}, "Se4": {"Vzz_1e21_V_per_m2": 11.5, "asymmetry": 0.39}}}, "ground_state": {"method": "r²SCAN+rVV10", "program": "dft", "energy_above_hull_meV_per_atom": 83, "magnetic_order": "ferromagnetic"}, "notes_on_the_results": {"notes": ["By Löwdin's projections, Sb1's p orbital along the axis of Vzz holds 0.87 electrons, and the two across it 0.81 each on average; Sb2's p orbital along the axis of Vzz holds 0.91 electrons, and the two across it 0.80 each on average. These counts move charge from anions to cations, so they compare only between sites with like neighbours, and to about 0.03 electron. In our tests an imbalance of under 0.2 electron followed the gradient poorly.", "At Cr1, Cr2, Se1, Se2, Se3 and Se4, a coarser mesh of k-points may change the gradient by up to a quarter, or by 0.04 × 10²¹ V/m² where it is small."]}, "run_times": {"this_property": ["r²SCAN+rVV10 single point with electric field gradients, 2 runs (14 atoms, spin-polarised): 84 s (320 k-points) and 3.1 min (735 k-points) on 16 vCPUs (AMD EPYC).", "r²SCAN+rVV10 single point (14 atoms, 320 k-points, spin-polarised): 1.9 min on 16 vCPUs (AMD EPYC).", "Together these used 1.7 vCPU-hours."]}}